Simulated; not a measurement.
{"formula": "Ag2ScF6", "space_group": "Pnnm", "property": "magnetic moments under pressure", "method": {"name": "r²SCAN, from cells of slightly less and more volume with the shape and atoms relaxed, at 0 K", "program": "dft", "known_error": "In our tests of r²SCAN on three strongly magnetic metals, the net moment's fall with pressure was within 12% of the measured one in two of them, but three times too small in YFe₂, and in 29 crystals whose d ln m/d ln V was 1 or more, another meta-GGA found no magnetic order in half, and typically differed by a factor of two in the rest."}, "notes": ["The remaining notes are on the crystal's structure and ground state.", "Without a U, r²SCAN can turn an insulating oxide or halide with moments into a metal.", "r²SCAN can give a metal moments that are too large, or that the real one lacks, and can choose the wrong order."], "caution": "The crystal's structure or ground state is in some doubt; see the notes after the results.", "structure": {"cell": {"a": 5.149, "b": 5.91, "c": 9.569}, "sites": [["Ag", "4e", 0, 0, 0.1896], ["Sc", "2c", 0, 0.5, 0], ["F", "4g", 0.1676, 0.1843, 0], ["F", "8h", 0.2309, 0.6268, 0.1505]], "relaxed_in": "r²SCAN", "starting_structure": "a calculated one from the Alexandria database"}, "values": {"log_moment_slope_with_log_volume": 0.02, "hydrostatic_bulk_modulus_GPa": 22.6}, "ground_state": {"method": "r²SCAN", "program": "dft", "energy_above_hull_meV_per_atom": 69, "magnetic_order": "ferromagnetic", "kind_of_order_is_decided_in_this_method": false}, "notes_on_the_results": {"notes": ["With 2% less and more volume (steps of 0.02 in ln V), and the shape and atoms relaxed, in the same magnetic order, the pressure changes by +0.44 and −0.46 GPa, which is a bulk modulus of 22.6 GPa. Each 1% of volume changes a by 1.22%, b by 0.09% and c by −0.31%.", "The integral of the spin density's size, which is 0.12 μB per atom, changes by −0.04% when squeezed and by +0.04% when stretched, so d ln m/d ln V is 0.02. The net moment doesn't change.", "The remaining notes are on the crystal's structure and ground state.", "The magnetic order is undecided, since the lowest states are too close to rank with confidence."]}, "run_times": {"this_property": ["r²SCAN relaxation in a fixed cell, 8 runs (18 atoms, 320 k-points, spin-polarised): from 28 s (1 step) to 80 s (4 steps) on 16 vCPUs, summing to 6.6 min."]}}